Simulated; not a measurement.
{"formula": "La2RhPdAu", "space_group": "P2_1/m", "property": "orbital make-up of the electronic states", "method": {"name": "r²SCAN, with Löwdin's projections of the states", "program": "our DFT code", "known_error": "In our tests on 61 crystals, our DFT code and VASP agreed within 0.05 eV on a centre and 1 point on a share nine times in ten, but another choice of orbitals often changes a share by 10 to 60% of itself, and typically moves a centre by 0.1 eV, or by 0.3 for an early metal's d and 0.7 for a metal's p."}, "notes": ["Our DFT code projects the states on free atoms' orbitals, made orthogonal by Löwdin's method, and our own script averages over energy, so counts and shares are approximate.", "A shell's centre is the mean energy of the middle 80% of its filled states, over all its element's atoms, and its marks are the means around their 10% and 90% points. Its count includes its share of the bonds, so a formally empty shell has one too.", "Energies are from the Fermi level, and states are counted down to −12 eV, or −17 for La 5d. A shell may have gaps between its marks, so its centre is a mean and needn't be a level. Weight in a distant band can pull a mark far out, and the centre too.", "Densities of states are of both spins, and are converged to about 5%, except beside narrow peaks and in dips. Those at the Fermi level are averaged over about 0.1 eV, so beside a steep edge they take in its tail.", "The rest of the states lies in shells that aren't named, such as most elements' outer s, or in no orbital, as between the atoms. Most metals' empty p shells aren't projected on, so their neighbours' counts and shares take in part of that weight.", "The d shell of La is wide enough to take in part of the neighbours' states, so its weight in the filled states and at the Fermi level can be too high.", "The f shell of La is empty in the free atom, so its count is mixed in from other states, and its weight in the filled states and at the Fermi level depends much on the projection.", "These states are calculated without spin–orbit coupling, which would split Au 5d."], "caution": "The crystal's structure or ground state is in some doubt; see the notes after the results.", "structure": {"cell": {"a": 7.502, "b": 4.363, "c": 8.113, "beta": 112.42}, "sites": [["La", "2e", 0.1791, 0.25, 0.3676], ["La", "2e", 0.2692, 0.25, 0.9536], ["Rh", "2e", 0.8814, 0.25, 0.8978], ["Pd", "2e", 0.5097, 0.25, 0.7238], ["Au", "2e", 0.7295, 0.25, 0.3275]], "relaxed_in": "r²SCAN", "starting_structure": "a calculated one from the Alexandria database"}, "values": {"filled_shells": {"La 5d": {"electrons_per_atom": 2.0, "centre_eV": -2.49, "lower_mark_eV": -5.0, "upper_mark_eV": -0.3}, "La 4f": {"electrons_per_atom": 0.2, "centre_eV": -2.19, "lower_mark_eV": -4.4, "upper_mark_eV": -0.4}, "Rh 4d": {"electrons_per_atom": 8.3, "centre_eV": -2.48, "lower_mark_eV": -3.7, "upper_mark_eV": -1.2}, "Pd 4d": {"electrons_per_atom": 9.3, "centre_eV": -2.89, "lower_mark_eV": -4.5, "upper_mark_eV": -1.7}, "Au 5d": {"electrons_per_atom": 9.6, "centre_eV": -4.93, "lower_mark_eV": -5.3, "upper_mark_eV": -3.6}}, "states_at_the_fermi_level_per_eV_per_atom": 0.71, "mean_states_per_eV_per_atom_in_ranges_from_the_fermi_level": {"−1.5 to 0 eV": 0.55, "−0.3 to 0 eV": 0.51, "0 to 0.3 eV": 0.66, "0 to 1.5 eV": 0.8}, "shares_at_the_fermi_level_percent": {"La 5d": 51, "Rh 4d": 9, "Pd 4d": 5, "La 4f": 5, "Au 5d": 2, "the rest": 28}, "states_at_the_fermi_level_per_eV_per_atom_of_its_element": {"La 5d": 0.89, "La 4f": 0.085, "Rh 4d": 0.34, "Pd 4d": 0.19, "Au 5d": 0.061}}, "ground_state": {"method": "r²SCAN", "program": "our DFT code", "energy_above_hull_meV_per_atom": 103, "magnetic_order": "none"}, "notes_on_the_results": {"notes": ["Within 1.5 eV of the Fermi level the density of states, per eV and atom and averaged over about 0.1 eV, is highest (1.13) at −1.45 eV. Within 1.5 eV of the Fermi level it is lowest (0.38) at −1.15 eV.", "The remaining notes are on the crystal's structure and ground state.", "Started from a learned potential's guess instead, DFT relaxes the crystal into another form, with space group P2_1/m and 23.64 Å³ per atom, which is 9 meV per atom lower, and which the energy above the hull doesn't count."]}, "run_times": {"this_property": ["Our DFT code, r²SCAN single point with density of states (10 atoms, 200 k-points, 1,350-point k-mesh for the density of states): 33 s on 16 vCPUs (AMD EPYC)."]}}